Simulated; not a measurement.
{"formula": "Na3Dy2SbTe6", "space_group": "C2/m", "property": "refractive index and optical absorption", "method": {"name": "r²SCAN+rVV10 by independent particles, moved to HSE06's gap, without excitons, local fields, phonons or spin–orbit coupling", "program": "our DFT code", "known_error": "We have no test with 4f electrons held in the core, and in our tests on 54 other crystals with direct gaps over 1.2 eV, it missed the refractive index measured below the gap by 3% on average."}, "notes": ["If p, d or f levels of Sb and Te form a band edge, spin–orbit coupling mixes them, which can shrink the spread between polarisations. The 4f electrons of Dy are held in the core, so every transition from or to them is missing, and the real crystal can absorb light below these onsets.", "The onsets share the error of HSE06's gap. In our tests on six semiconductors with 4f electrons in the core, HSE06's gap was narrower than the measured one, mostly an edge of absorption, by 0.35 eV on average and by up to 0.6.", "Coordinates of k are in the reciprocal axes of the conventional cell.", "The remaining notes are on the crystal's structure and ground state.", "Dy is calculated as trivalent, with its 4f electrons held in the core, so their moment and levels are left out. Its PAW file is pslibrary's, regenerated with an added f projector that was set by agreement with VASP.", "The gap in r²SCAN+rVV10 is typically 20 to 30% too narrow, by our tests.", "With spin–orbit coupling a gap in r²SCAN+rVV10 is usually too narrow, so it needn't be nearer the real one than the gap without.", "The ground state's values with spin–orbit coupling are our DFT code's without it, plus the changes that VASP finds in r²SCAN, since our DFT code can't add it with our PAW files that hold 4f electrons in the core."], "caution": "Some of these results are doubtful; see the notes after them.", "structure": {"cell": {"a": 7.621, "b": 13.198, "c": 7.831, "beta": 108.9}, "sites": [["Na", "2a", 0, 0, 0], ["Na", "4g", 0, 0.3364, 0], ["Dy", "4h", 0, 0.167, 0.5], ["Sb", "2d", 0, 0.5, 0.5], ["Te", "4i", 0.2454, 0, 0.7327], ["Te", "8j", 0.244, 0.3342, 0.7344]], "relaxed_in": "r²SCAN+rVV10", "starting_structure": "a calculated one from the Alexandria database"}, "values": {"refractive_index_at_long_wavelengths": 2.96, "electronic_permittivity": 8.75, "refractive_index_at_589_nm": 3.58, "refractive_index_at_589_nm_by_polarisation": {"perpendicular to the ab plane": 3.18, "along b": 3.74, "along a": 3.77}, "birefringence_at_long_wavelengths": 0.266, "birefringence_at_589_nm": 0.584, "abbe_number": null, "onset_of_direct_absorption_at_1_per_μm_eV": 2.41, "onset_above_band_gap_eV": 0.12, "onset_of_direct_absorption_at_10_per_μm_eV": 2.47, "direct_absorption_at_589_nm_per_μm": 0, "efficiency_of_an_ideal_solar_cell_0.5_μm_thick_by_direct_absorption_percent": 13.5}, "ground_state": {"method": "r²SCAN+rVV10", "program": "our DFT code", "energy_above_hull_meV_per_atom": 4, "magnetic_order_without_4f_moments": "none"}, "notes_on_the_results": {"notes": ["Every transition is moved up by 0.31 eV, which makes the least direct gap 2.41 eV, as in HSE06. The band gap in HSE06 is 2.29 eV, and without phonons nothing is absorbed between the two.", "The transition across r²SCAN+rVV10's least direct gap, at a point near k = (0.25, 0, 0.33), is allowed: its Kane energy 2|p|²/m is 2.43 eV, as a mean over polarisations.", "Some polarisation reaches 1 per μm at 2.41 eV, and at 2.60 eV all of them do, a spread of 0.19 eV. The first polarisation lies at 6° from a and the last nearly perpendicular to the ab plane, 88° apart.", "Up to 9 eV, the mean ε₂, smoothed by 0.1 eV, has peaks of 13 at 2.9 eV and 18 at 3.5 eV.", "The mean index rises by 0.9411 from 656 to 486 nm, for an Abbe number of 2.7, which doesn't count, since the crystal absorbs at or near those wavelengths.", "Sunlight (AM1.5G) offers 9.2 mA/cm² above the band gap of 2.29 eV, of which a film 500 nm thick on a mirror, with no reflection at its front, absorbs 7.4 by direct transitions. With only the radiative loss of a perfect absorber with that gap, a film's efficiency would be 13.5%.", "Spin–orbit coupling, which is left out, narrows the least direct gap by an estimated 0.17 eV, and may move the onsets by as much.", "The remaining notes are on the crystal's structure and ground state.", "The ground state's band edges weren't searched for again with spin–orbit coupling, so its gap with that may be too wide."]}, "run_times": {"this_property": ["Our DFT code, HSE06 single point with band energies (12 atoms, 3×3×3 k-mesh, bands at 10 k-points): 4.3 min on 16 vCPUs (Intel Xeon).", "Our DFT code, r²SCAN+rVV10 single point with independent-particle optics (12 atoms, 60 k-points, 156 bands, k·p interpolation between the k-points): 3.0 min on 4 vCPUs (Intel Xeon).", "Our DFT code, r²SCAN+rVV10 single point with independent-particle optics (12 atoms, 60 k-points, 1 k-point for the optics, 34 empty bands): 76 s on 4 vCPUs (Intel Xeon).", "Together these used 86 vCPU-minutes."]}}